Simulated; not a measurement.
{"property": "adsorption energy beyond DFT", "adsorbate": "F", "adsorbate_name": "fluorine atom", "adsorbate_formula": "F", "surface": "bare Al(111)", "series": ["Adsorption of single atoms on bare Al(111), changing the element", "Adsorption of the radicals CH3, NH2, OH and F on bare Al(111), changing the element", "Adsorption of F on the close-packed faces of bare metals, changing the metal"], "definition": "The energy of the slab with one adsorbate, less those of the relaxed clean slab and the free adsorbate, so that a negative one means binding. It has no zero-point, thermal or spin–orbit term.", "slab": "The slab was cut from the bulk crystal, with 4 atomic layers. The lowest 2 are held at the bulk's places. Its cell has 64 Al, and one adsorbate on one side, which is 0.91 per nm².", "structures": "A value beyond DFT is from single points on r²SCAN+rVV10's lattice and structures, and not at its own minimum. The structure with the adsorbate is the lowest found in which it stays whole, from poses that learned potentials proposed. It is bonded to 1 Al of the surface.", "methods": {"RPA": "Exact exchange and the RPA's correlation on PBEsol's orbitals, with PAW, cutoffs of 570 eV for the orbitals and 200 eV for the response, and the DFT code's own corrections for that cutoff and for the mesh. It takes the whole slab, without spin, in a cell 22 Å high, with a shifted 2×2 mesh, and the free adsorbate in a box, spin-polarised, with 1 unpaired electron. The slab has Fermi–Dirac smearing of 0.1 eV.", "the functionals": "Plane-wave PAW DFT, with a dipole correction and Gaussian smearing of 0.2 eV, extrapolated to none. r²SCAN+rVV10 relaxed the slabs at a cutoff of 570 eV with a shifted 2×2 mesh, and their energies are single points with a Γ-centred 3×3 mesh. rev-vdW-DF2, vdW-DF2 and RPBE each relaxed the lowest structure and its references again, with no search of its own (so a looser form may be lower in it) and with the slab scaled to its own lattice, at 510 eV (570 for vdW-DF2). The free adsorbate is in a box, at Γ with 0.01 eV of smearing. The DFT code's cutoffs are the middle of a smooth edge, and its single points have its search for lower electronic states. The slab's runs have no spin, and that with the adsorbate was tested for a magnetic state."}, "known_errors": {"beyond DFT": "This sort of face and adsorbate is unchecked against measurements. Against 14 measured energies of H, O, I, CH₃, CO and NO on late transition metals, RPA erred by 0.12 eV (6%) on average, which met our marks; r²SCAN+rVV10 erred by 0.54 eV (27%) in the same cases. In tests of convergence alone, a finer mesh or a higher response cutoff moved the RPA by 0.01 eV (1%) on average.", "the functionals": "Against 21 measured energies of atoms, CH₃, CO and NO on late transition metals, most at a higher coverage than ours, r²SCAN+rVV10 failed our check. It missed them by 0.55 eV on average (23% of their mean), always binding too strongly, and changes between like cases by 0.14 eV (38%). The other methods' errors in the energies were 20% in rev-vdW-DF2, 8% in vdW-DF2 and 8% in RPBE. For CO and NO alone r²SCAN+rVV10's error was 51%, and it put CO on another site on 4 of 5 metals where it is measured on top. None of those adsorbates had F. Against the RPA on its own structures, on Cu, Ru, Mo and TiN, r²SCAN+rVV10 bound molecules more strongly by 0.42 eV on average (44%, in 38 cases), and atoms and radicals by 0.45 eV (12%, in 17). rev-vdW-DF2 did so by 21% and 13%. In 70 random cases, two searches that were at least as thorough as this one differed by over 0.05 eV in five (by up to 1.2 eV, or about 50%), and in a sixth only one of them found a minimum with the molecule whole. So a lower structure is missed in a few per cent or more. In 25 cases, 1.3 to 2 times the area moved the energy by 0.02 eV on average (1%), and 0.19 at most. On ten metallic faces two more held layers moved CO's and O's energies by 0.06 eV on average (2%), and by 0.13 at most."}, "adsorption_energy_eV": {"RPA": -4.66, "r²SCAN+rVV10": -5.12, "rev-vdW-DF2": -5.35, "vdW-DF2": -5.35, "RPBE": -4.95}, "agreement": "All the methods agree on the sign.", "structure": {"about": "In Å, from the slab's nearest atom, with z along the outward normal.", "cell_ang": [[11.281, 0.0, 0.0], [-5.641, 9.77, 0.0], [0.0, 0.0, 24.0]], "adsorbate": ["F 0.00 0.00 1.68"], "nearest_atoms_of_the_slab": ["Al 0.00 0.00 0.00", "Al 1.42 -2.45 -0.42", "Al 2.83 0.00 -0.42", "Al -2.84 -0.01 -0.42", "Al -1.41 2.46 -0.42", "Al -1.42 -2.45 -0.43", "Al 1.41 2.46 -0.43", "Al -1.38 0.80 -2.69", "Al 0.01 -1.60 -2.70", "Al 1.39 0.79 -2.70"]}, "run_times": ["the RPA on PBEsol's orbitals, in the DFT code, 2 runs (64 to 65 atoms): 109 to 145 s each on one H200.", "the RPA on PBEsol's orbitals, in the DFT code (1 atoms): 12 s on one H100."]}